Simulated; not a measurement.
{"formula": "Rb4AtBr3", "space_group": "Cmmm", "property": "band gap", "method": {"name": "HSE06, without phonons or spin–orbit coupling, but for the values that name the coupling", "program": "dft", "known_error": "We have no test against measurement on compounds of At, and in our tests on ten ionic halides to which it gave 4 to 6 eV, HSE06 was 1.1 to 2.6 eV narrower than the measured band gap."}, "notes": ["The change that spin–orbit coupling makes to the gap is from HSE06 made self-consistent with it.", "The remaining notes are on the crystal's structure and ground state.", "Nearly all the compounds of At from which the hull is built are copies of like elements' compounds, so a missing competing phase is likelier than usual.", "Spin–orbit coupling, left out unless a result names it, is strong in At. In our r²SCAN tests it raised four astatides' formation energies by 0.2 eV per At atom, lowered KAtF₄'s by as much, and narrowed the astatides' gaps by up to 0.9 eV."], "structure": {"cell": {"a": 9.919, "b": 14.025, "c": 4.956}, "sites": [["Rb", "4g", 0.2336, 0, 0], ["Rb", "4j", 0, 0.2422, 0.5], ["At", "2c", 0.5, 0, 0.5], ["Br", "2d", 0, 0, 0.5], ["Br", "4e", 0.25, 0.25, 0]], "relaxed_in": "r²SCAN+rVV10", "starting_structure": "a guess, made by putting other elements into another crystal's structure, with its cell estimated from like compounds, by learned potentials and a fit to DFT's volumes"}, "values": {"band_gap_eV": 4.43, "gap_type": "direct", "valence_top_at": "Γ", "conduction_bottom_at": "Γ", "least_direct_gap_eV": 4.43, "band_gap_with_spin_orbit_eV": 3.72, "least_direct_gap_with_spin_orbit_eV": 3.72}, "ground_state": {"method": "r²SCAN+rVV10", "program": "dft", "energy_above_hull_meV_per_atom": 17, "band_gap_eV": 3.92, "band_gap_with_spin_orbit_eV": 3.27, "magnetic_order": "none"}, "run_times": {"this_property": ["HSE06 single point, 2 runs (8 atoms): 7 s (12 k-points) and 13 s (16 k-points) on 16 vCPUs (Intel Xeon).", "HSE06+SOC single point (8 atoms, 12 k-points): 3.6 min on 16 vCPUs (Intel Xeon).", "Together these used 63 vCPU-minutes."]}}